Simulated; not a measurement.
{"formula": "Sb2OSe2", "space_group": "Cmc2_1", "property": "Mössbauer parameters", "of": {"nucleus": "121Sb"}, "method": {"name": "r²SCAN", "program": "dft", "known_error": "In our tests its isomer shifts missed 16 measured ones by 0.5 mm/s on average, and its quadrupole couplings missed 83 measured ones of various elements, three of them Sb's, by 10% in the median."}, "notes": ["The parameters are for atoms at rest. Velocities are for the γ ray of 37.13 keV. The coupling is eQVzz, for the ground level's tabulated quadrupole moment Q of −543 mb (Stone, IAEA, INDC(NDS)-0833, 2021). A site's number counts its element's sites in the structure's order.", "The isomer shift is against InSb, from the density at the nucleus by a straight line that is fitted to the measured shifts of 16 sites. In our tests that line put InSb itself at +0.47 mm/s, and not at zero. How well it ranks similar crystals hasn't been tested.", "Spin–orbit coupling is left out, which can move the gradients at and beside Sb. In our tests it moved some heavy elements' by next to nothing, and Bi's in Bi₂Se₃ by over half.", "Where the asymmetry is near 1, the signs and Vzz's axis say little.", "The remaining notes are on the crystal's structure and ground state.", "With spin–orbit coupling a gap in r²SCAN is usually too narrow, so it needn't be nearer the real one than the gap without."], "caution": "The crystal's structure or ground state is in some doubt; see the notes after the results.", "values": {"sites": {"Sb1": {"isomer_shift_mm_per_s": -5.64, "quadrupole_coupling_mm_per_s": 6.0, "Vzz_1e21_V_per_m2": -13.7, "asymmetry": 0.4, "Vzz_axis": "at 32° to its shortest bond (to O)"}, "Sb2": {"isomer_shift_mm_per_s": -8.42, "quadrupole_coupling_mm_per_s": 4.52, "Vzz_1e21_V_per_m2": -10.3, "asymmetry": 0.85, "Vzz_axis": "at 85° to its shortest bond (to O)"}}, "mean_isomer_shift_mm_per_s": -7.03}, "structure": {"cell": {"a": 3.923, "b": 15.444, "c": 7.897}, "sites": [["Sb", "4a", 0, 0.0643, 0], ["Sb", "4a", 0, 0.3331, 0.1707], ["O", "4a", 0, 0.1065, 0.7554], ["Se", "4a", 0, 0.2879, 0.516], ["Se", "4a", 0, 0.4541, 0.892]], "relaxed_in": "r²SCAN", "starting_structure": "a calculated one from the Alexandria database"}, "ground_state": {"method": "r²SCAN", "program": "dft", "energy_above_hull_meV_per_atom": 125, "magnetic_order": "none"}, "notes_on_the_results": {"notes": ["By Löwdin's projections, Sb1's valence shell holds 1.85 s and 2.29 p electrons, of which the p orbital along the axis of Vzz holds 0.79 electrons, and the two across it 0.75 each on average; Sb2's valence shell holds 1.91 s and 2.11 p electrons, of which the p orbital along the axis of Vzz holds 0.79 electrons, and the two across it 0.66 each on average. These counts move charge from anions to cations, so they compare only between sites with like neighbours, and to about 0.03 electron. In our tests an imbalance of under 0.2 electron followed the gradient poorly. In a few test crystals an s electron was worth about −19 mm/s of shift, and a p electron +1.", "The remaining notes are on the crystal's structure and ground state.", "Another structure of this formula, one built by analogy with a form of Sb₂OS₂, in space group P-1, whose strongest bonds, judged by their lengths, form layers, lies 118 meV per atom below the crystal.", "Without spin–orbit coupling, a narrow gap in r²SCAN of a compound of Sb, Te, Hg or Tl can be too wide as well as too narrow."]}, "run_times": {"this_property": ["r²SCAN single point with electric field gradients (10 atoms, 160 k-points): 31 s on 4 vCPUs (Intel Xeon).", "r²SCAN single point (10 atoms, 160 k-points): 47 s on 4 vCPUs (Intel Xeon).", "Together these used 5.2 vCPU-minutes."]}}